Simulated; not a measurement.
{"material": "Eu on Cd₂SeTe(110)", "family": "semiconductors under one contact", "design": {"semiconductor": "Cd2SeTe", "face": "(110)", "contact": "Eu"}, "method": "Our DFT code. The contact is strained by up to 7% to fit the semiconductor's face, in up to eight orientations. For each, the learned potential PET-MAD searches where the two crystals end and how their outer atoms lie. Cells are ranked by its interface energy plus its energy for straining 1 nm of the contact. The lowest four, of those within 0.4 J/m² of the lowest, are relaxed in r²SCAN with PAW at 480 eV. Each alternates semiconductor and contact, with no vacuum and two interfaces, which are searched separately. Unless the face is polar, its barrier is the mean of the two. The electrostatic potential in the semiconductor's middle places the bulk's HSE06 band edges against r²SCAN's Fermi level, and the result is the mean over the cells. A cell's k-mesh is shifted to leave out the zone's centre and its other high-symmetry points, so that r²SCAN's narrow gap holds the Fermi level back less. VASP supplied the edges' small steps from the k-mesh to the true extrema, and the valence edge's rise by spin–orbit coupling.", "check_against_measurements": {"summary": "The calculated electron barriers were compared with 84 published values, for cleanly laid metals and a few silicides on 16 semiconductors, and their difference between two semiconductors under one contact was 0.42 eV off (root mean square), or 0.38 eV without two partly finished cases. Diamond, SiC, GaN and ZnO were then set aside, as their barriers had been 0.6 to 1.2 eV off in separate checks of changing the contact, and on the other eleven it was 0.30 eV off, against 0.58 eV for predicting none, with barriers that were 0.16 eV too low on average, and nearly 0.4 eV on ZnS, ZnTe and CdTe. The difference between two contacts on one III–V crystal was worse than predicting none, and so was that between two nitrides or other such compounds on Si or Ge. On Ge, counting a later comparison, six of the seven contacts that were calculated under 0.35 eV measure 0.49 to 0.60. The ordered alloys, InAs, GaSb, AlSb, AlP, BP, BAs, BeTe, CdSe, the polar faces of CdS, compound contacts on any of these but Si and Ge, hole barriers, interface energies and the effect of changing the face are unchecked.", "properties": {"electron barrier": {"bar": "missed, with an error in a change of 0.42 eV, against a bar of 0.40 and 1.50 for predicting no change, once two partly finished cases are counted", "least_change_taken_as_resolved": "0.45 eV"}}, "failed": {"a barrier's change between two contacts on one III–V crystal": "an error in a change of 0.22 eV, against a bar of 0.40 and 0.17 for predicting no change", "a barrier's change between two nitrides or other such compounds on Si or Ge": "an error in a change of 0.36 eV, against a bar of 0.40 and 0.26 for predicting no change"}}, "no_result": "1 of its 1 cells gave no result, as their electrons didn't reach self-consistency, their distances or energies were impossible, or their runs were lost.", "run_times": ["structure search with the learned potential PET-MAD, 2 runs (73 to 109 atoms): 539 to 765 s each on 16 vCPUs (AMD EPYC).", "r²SCAN relaxation in our DFT code (73 atoms): 1,363 s on 16 vCPUs (AMD EPYC).", "a step, with no result: 21,507 s on 16 vCPUs (AMD EPYC)."]}